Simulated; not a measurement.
{"material": "CaAg2Ge2", "space_group": "I4/mmm (139)", "method": "Plane-wave PAW DFT in our DFT code, on a perfect, fully ordered crystal, which may really be disordered, or stable only at another pressure or temperature. The main method, r²SCAN, relaxed it at 0 K within its space group, and searched its primitive cell for a lower electronic or magnetic state. Its Fermi surface is in r²SCAN, PBEsol, LAK (the meta-GGA of Lebeda, Aschebrock and Kümmel), HSE06 and r²SCAN with spin–orbit coupling, all from that structure and any moments, with no further search. Spin–orbit coupling is left out unless it's named. The interpolated bands were cut into sheets at a row of energies, for a thermal mean at 295 K, and Chambers's formula was summed over the electrons' semiclassical orbits on them, without magnetic breakdown. Except in any section on phonons, the scattering isn't calculated. Every state is assumed to have either the same mean free path λ or the same relaxation time, whose size then cancels from the weak-field Hall coefficient.", "definitions": "The Hall tensor R is that of E = (R B) × J, and is negative for electrons. Its mean is a third of its trace. The Hall density is 1/|eR|, from that mean, and counts the carriers only for a single round pocket. ρλ is the resistivity times an equal path, and its mean is that of the mean conductivity. The Hall mobility is the size of the mean R over the mean resistivity, so in an anisotropic metal it mixes directions. It's left out where the anisotropy is extreme, or puts it above the mobility for every choice of axes. The ballistic conductance is per area of the named plane. x lies along a, y in the plane of a and b, and z at right angles to both.", "tests": "Our tests, as shares of a Hall tensor's largest component (or of 0.5e-10 m³/C, if that is more), for assumed scattering: in the main method, finer meshes and sheets moved about 4,000 metals' tensors at 0 K by a median 0.3%, about one in 100 by over 10%, and the worst by 56%. Our own sum over the triangles stands in for the orbits where the usual sheets failed, where ρλ differs over tenfold between directions, or where the tensors at 0 and 295 K lie very far apart. In PBEsol, VASP with BoltzTraP2 repeated 131 cells of up to 8 atoms within a median 2.5% for equal paths and 5% for equal times, though a tenth were over about 20% off, and the worst 73%. The finer settings moved the mean transverse magnetoresistance at 100 T nm by a median 0.3% of itself and up to 20%, where it's over 0.001%. HSE06's k-mesh is twice as coarse as the others', and neither it nor the phonons' meshes were tested.", "lab_check": "Our Hall coefficients missed their lab check, which was fixed beforehand for equal paths. In 15 nonmagnetic compounds at room temperature, two of them silicides and none an aluminide, the main method's differed from the measured ones by a median 59%, with one sign wrong, and 5 of 14 elements' signs were wrong too. For equal times the compounds' differed by 57%, with no sign wrong. With the phonons' own scattering they differed by 39%, with no sign wrong, in the 14 that gave a value. Most of the measurements are of films or were read off figures, and three doubtful ones were left out. Other studies of three of our worst misses, which we looked for only afterwards, differ from those used by up to tenfold and lie nearer to ours, so these figures may overstate our errors up to twofold.", "series": ["Crystals in I4/mmm with 2 Ag, 2 Ge and 1 X in the primitive cell: Hall coefficients", "Crystals in I4/mmm with 1 Ca, 2 Ge and 2 X in the primitive cell: Hall coefficients"], "doubts": ["Some of these results are doubtful; see the notes after them."], "with_the_phonons'_scattering": "Its phonons weren't calculated, so its stability is unchecked too.", "Hall_coefficient_at_295_K_for_assumed_scattering_1e-10_m3_C": {"r²SCAN": {"equal_mean_free_paths": {"field along a": 0.347, "field along c": -0.072, "mean": 0.208}, "equal_relaxation_times": {"field along a": -1.29, "field along c": -0.485, "mean": -1.02}}, "PBEsol": {"equal_mean_free_paths": {"field along a": 0.492, "field along c": 0.11, "mean": 0.365}, "equal_relaxation_times": {"field along a": -1.0, "field along c": -0.409, "mean": -0.806}}, "LAK": {"equal_mean_free_paths": {"field along a": 0.321, "field along c": -0.039, "mean": 0.201}, "equal_relaxation_times": {"field along a": -1.46, "field along c": -0.47, "mean": -1.13}}, "HSE06": {"equal_mean_free_paths": {"field along a": 0.379, "field along c": 0.02, "mean": 0.259}, "equal_relaxation_times": {"field along a": -1.46, "field along c": -0.421, "mean": -1.11}}, "r²SCAN with spin–orbit coupling": {"equal_mean_free_paths": {"field along a": 0.341, "field along c": -0.077, "mean": 0.202}, "equal_relaxation_times": {"field along a": -1.29, "field along c": -0.502, "mean": -1.02}}}, "its_mean_for_equal_paths": {"sign": "All 5 methods with a value have it positive, though they share that assumption.", "range_across_methods_1e-10_m3_C": 0.164, "as_percent_of_their_mean_size": 66.0, "equal_times_give_the_opposite_sign_in": ["r²SCAN", "PBEsol", "LAK", "HSE06", "r²SCAN with spin–orbit coupling"]}, "by_band_in_r²SCAN_for_equal_paths": {"about": "The bands near the Fermi level, upwards in energy, but for those with next to no part. Two that a screw axis sticks together on a face of the zone count as one.", "bands": [{"percent_of_the_conductivity": 57.3, "part_of_the_mean_Hall_coefficient_1e-10_m3_C": 1.92}, {"percent_of_the_conductivity": 42.7, "part_of_the_mean_Hall_coefficient_1e-10_m3_C": -1.71}]}, "magnetoresistance": {"about": "The rise of the resistivity in a field, in % and to no finer than 0.001, for equal paths. It depends only on the field times the path. A mean is over fields and currents along x, y and z. These values have no lab check.", "transverse_mean": {"r²SCAN": {"100 T nm": 0.66, "1000 T nm": 22.0}, "PBEsol": {"100 T nm": 0.68, "1000 T nm": 23.0}, "LAK": {"100 T nm": 0.65, "1000 T nm": 22.0}, "HSE06": {"100 T nm": 0.66, "1000 T nm": 22.0}, "r²SCAN with spin–orbit coupling": {"100 T nm": 0.65, "1000 T nm": 22.0}}, "longitudinal_mean": {"r²SCAN": {"100 T nm": 0.29, "1000 T nm": 12.0}, "PBEsol": {"100 T nm": 0.29, "1000 T nm": 11.0}, "LAK": {"100 T nm": 0.29, "1000 T nm": 12.0}, "HSE06": {"100 T nm": 0.3, "1000 T nm": 12.0}, "r²SCAN with spin–orbit coupling": {"100 T nm": 0.29, "1000 T nm": 12.0}}, "in_r²SCAN_at_100_T_nm": {"field along x": {"current along x": 0.31, "current along y": 0.53, "current along z": 1.1}, "field along y": {"current along x": 0.53, "current along y": 0.31, "current along z": 1.1}, "field along z": {"current along x": 0.36, "current along y": 0.36, "current along z": 0.27}}}, "Fermi_surface": {"r²SCAN": {"rho_lambda_1e-16_ohm_m2": {"along a": 18.6, "along c": 11.9, "mean": 15.7}, "mean_speed_1e5_m_s": 9.34, "ballistic_conductance_1e15_S_m2": {"(001)": 0.558, "(100)": 0.422, "(110)": 0.441, "(101)": 0.45, "(111)": 0.446}}, "PBEsol": {"rho_lambda_1e-16_ohm_m2": {"along a": 18.6, "along c": 11.3, "mean": 15.3}, "mean_speed_1e5_m_s": 9.09, "ballistic_conductance_1e15_S_m2": {"(001)": 0.582, "(100)": 0.426, "(110)": 0.446, "(101)": 0.457, "(111)": 0.45}}, "LAK": {"rho_lambda_1e-16_ohm_m2": {"along a": 18.5, "along c": 12.4, "mean": 15.9}, "mean_speed_1e5_m_s": 9.28, "ballistic_conductance_1e15_S_m2": {"(001)": 0.539, "(100)": 0.421, "(110)": 0.441, "(101)": 0.447, "(111)": 0.445}}, "HSE06": {"rho_lambda_1e-16_ohm_m2": {"along a": 18.6, "along c": 12.1, "mean": 15.7}, "mean_speed_1e5_m_s": 10.4, "ballistic_conductance_1e15_S_m2": {"(001)": 0.552, "(100)": 0.421, "(110)": 0.442, "(101)": 0.45, "(111)": 0.446}}, "r²SCAN with spin–orbit coupling": {"rho_lambda_1e-16_ohm_m2": {"along a": 18.6, "along c": 11.9, "mean": 15.7}, "mean_speed_1e5_m_s": 9.32, "ballistic_conductance_1e15_S_m2": {"(001)": 0.557, "(100)": 0.422, "(110)": 0.441, "(101)": 0.45, "(111)": 0.445}}}, "at_0_K": {"Hall_coefficient_1e-10_m3_C": {"r²SCAN": {"equal_mean_free_paths": {"field along a": 0.36, "field along c": -0.088, "mean": 0.211}, "equal_relaxation_times": {"field along a": -1.29, "field along c": -0.493, "mean": -1.02}}}, "largest_change_of_a_component_with_finer_meshes_and_sheets_in_r²SCAN": {"equal_mean_free_paths": {"1e-10_m3_C": 0.001, "percent_of_the_largest_component": 0.4}, "equal_relaxation_times": {"1e-10_m3_C": 0.001, "percent_of_the_largest_component": 0.1}}}, "copper_calculated_likewise": {"Hall_coefficient_at_295_K_1e-10_m3_C": {"with_the_phonons'_scattering": {"r²SCAN": -0.399, "PBEsol": -0.389, "RPBE": -0.477}, "equal_mean_free_paths": {"r²SCAN": -0.357, "PBEsol": -0.358, "LAK": -0.35, "HSE06": -0.375}, "equal_relaxation_times": {"r²SCAN": -0.452, "PBEsol": -0.453, "LAK": -0.444, "HSE06": -0.472}}, "transverse_magnetoresistance_at_100_T_nm_percent": {"r²SCAN": 0.027, "PBEsol": 0.027, "LAK": 0.027, "HSE06": 0.028}}, "structure_in_r²SCAN": {"conventional_cell": {"lengths_A": [4.3172, 4.3172, 10.9248], "angles_deg": [90.0, 90.0, 90.0]}, "primitive_vectors_A": [[-2.1586, 2.1586, 5.4624], [2.1586, -2.1586, 5.4624], [2.1586, 2.1586, -5.4624]], "fractional_sites": [["Ca", 0.0, 0.0, 0.0], ["Ag", 0.75, 0.25, 0.5], ["Ag", 0.25, 0.75, 0.5], ["Ge", 0.3904, 0.3904, 0.0], ["Ge", 0.6096, 0.6096, 0.0]]}, "notes_on_the_results": {"doubts": ["In HSE06 the program warned of a possible lower state, with a gap or unpaired spins, though true metals can get that warning too. None was searched for.", "The mean Hall coefficient's sign depends on the scattering: r²SCAN's for equal paths is the opposite of that for equal times, and so may be wrong.", "In r²SCAN its bands' parts of the mean Hall coefficient for equal paths nearly cancel, so unequal scattering could change even its sign."]}, "run_times": ["r²SCAN relaxation of the crystal, with a search for lower electronic states, in our DFT code (5 atoms): 402 s on 32 vCPUs (Intel Xeon).", "r²SCAN Fermi sheets at 295 K, with their orbits in a magnetic field, in our DFT code (5 atoms): 226 s on 16 vCPUs (Intel Xeon).", "r²SCAN Fermi sheets at 0 K, with their orbits in a magnetic field, in our DFT code, 2 runs (5 atoms): 33 to 119 s each on 16 vCPUs (AMD EPYC 9755, Intel Xeon).", "PBEsol Fermi sheets at 295 K, with their orbits in a magnetic field, in our DFT code (5 atoms): 88 s on 16 vCPUs (AMD EPYC).", "LAK Fermi sheets at 295 K, with their orbits in a magnetic field, in our DFT code (5 atoms): 160 s on 16 vCPUs (Intel Xeon).", "HSE06 Fermi sheets at 295 K, with their orbits in a magnetic field, in our DFT code (5 atoms): 326 s on 16 vCPUs (Intel Xeon).", "r²SCAN with spin–orbit coupling Fermi sheets at 295 K, with their orbits in a magnetic field, in our DFT code (5 atoms): 133 s on 16 vCPUs (Intel Xeon)."]}